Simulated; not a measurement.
{"formula": "Pd2PtB", "space_group": "Imm2", "property": "electric field gradients and quadrupole couplings", "method": {"name": "r²SCAN", "program": "our DFT code", "known_error": "These runs use's own PAW data, which differ from the ground state's."}, "notes": ["The gradients are for atoms at rest. Vzz is the tensor's principal value of largest size. A coupling is the size of eQVzz/h, for the isotope's tabulated quadrupole moment Q (Stone, IAEA, INDC(NDS)-0833, 2021).", "Spin–orbit coupling is left out, which can move the gradients at and beside Pt. In our tests it moved some heavy elements' by next to nothing, and Bi's in Bi₂Se₃ by over half.", "We haven't compared a gradient at Pt with measurement, so the known error doesn't cover it."], "caution": "Some of these results are doubtful; see the notes after them.", "structure": {"cell": {"a": 2.833, "b": 7.731, "c": 4.851}, "sites": [["Pd", "4d", 0, 0.179, 0], ["Pt", "2a", 0, 0, 0.4951], ["B", "2b", 0, 0.5, 0.3168]], "relaxed_in": "r²SCAN", "starting_structure": "a calculated one from the Alexandria database"}, "values": {"sites": {"Pd": {"Vzz_1e21_V_per_m2": -2.14, "asymmetry": 0.86, "isotope": "105Pd", "quadrupole_coupling_size_MHz": 34.2, "highest_NQR_line_MHz": 9.25}, "Pt": {"Vzz_1e21_V_per_m2": -5.37, "asymmetry": 0.13, "Vzz_axis": "along b"}, "B": {"Vzz_1e21_V_per_m2": 0.5, "asymmetry": 0.52, "isotope": "11B", "quadrupole_coupling_size_MHz": 0.487, "highest_NQR_line_MHz": 0.255}}}, "ground_state": {"method": "r²SCAN", "program": "our DFT code", "energy_above_hull_meV_per_atom": 20, "magnetic_order": "none"}, "notes_on_the_results": {"notes": ["By Löwdin's projections in our DFT code, Pt's d orbitals hold 8.92 electrons, and dxy + dx²−y² − (dxz + dyz)/2 − dz² is −0.23, with z along the axis of Vzz. These counts move charge from anions to cations, so they compare only between sites with like neighbours, and to about 0.03 electron. A positive imbalance makes Vzz more positive, but uneven p orbitals, which aren't counted, often outweigh it.", "The gradient at Pd and Pt is what is left of large parts that cancel. In our repeats of gradients over 0.3 × 10²¹ V/m² that passed our other checks, our DFT code's and VASP's sizes differed by over a quarter at 3 of 36 sites of Pd.", "At Pd and B, a coarser mesh of k-points may change the gradient by up to a quarter, or by 0.04 × 10²¹ V/m² where it is small.", "Where the asymmetry is near 1, Vzz's sign and axis say little."]}, "run_times": {"this_property": ["Our DFT code, r²SCAN single point with electric field gradients (4 atoms, 19,200 k-points): 5.1 min on 4 vCPUs (Intel Xeon).", "Our DFT code, r²SCAN single point with electric field gradients on a coarser k-mesh as a check (4 atoms, 8,232 k-points): 2.5 min on 4 vCPUs (Intel Xeon).", "Our DFT code, r²SCAN single point (4 atoms, 4,608 k-points): 51 s on 4 vCPUs (AMD EPYC).", "Together these used 34 vCPU-minutes."]}}